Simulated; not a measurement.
{"material": "Fm-3m Ni(111) on P6₃/mmc Hf₃Al₃C₅(0001)", "family": "joints between two conductors", "design": {"substrate": "Hf3Al3C5", "film": "Ni", "fit": 1}, "method": "One abrupt interface between two stoichiometric slabs in vacuum, at 0 K, with the film strained to the substrate. Indices are on the axes of each space group's standard setting. Each crystal was relaxed beforehand in r²SCAN+rVV10 in VASP. The learned potential PET-MAD ranked its faces and endings, and with D3 chose the arrangement, and but for magnetic metals and some other magnets set the film's thinning and inner displacements and each slab's far face, which DFT holds as they are. r²SCAN+rVV10 in our DFT code (PAW, 480 eV, dipole correction) relaxed up to 6 Å on each side of the interface, and the same atoms of each slab alone, for up to three pairs of endings. The values are those of the pair with the highest work of separation less the cost of its two cuts, which is the potential's less what the bare slabs gain in DFT.", "check_against_measurements": {"summary": "The works were compared with published values for 30 pairs. The 6 pairs of solid elements, whose values rest on estimated surface energies, were 0.27 J/m² off (root mean square), but the 24 of a metal on a carbide, nitride or boride, mostly measured as liquid drops and then raised by 28% (the median by which the solid metals' calculated surface energies exceed their liquids' measured surface tensions), were 1.3 J/m² too high on average, and their differences hardly beat predicting none (1.15 against 1.26 J/m²). The work functions of 41 faces, nearly all of elements, were 0.31 eV off, and 0.11 eV too low on average. Works between other compounds, and the distance, are unchecked. About a fifth of the library was added after this comparison: most of its magnets, ordered alloys and semimetals, every crystal of over 24 atoms, and those with Pr, Nd or a noble gas.", "properties": {"work of separation": {"bar": "missed, with an error in a change of 1.18 J/m², against a bar of 0.45 and 1.44 for predicting no change", "least_change_taken_as_resolved": "1.45 J/m²"}, "contact potential": {"bar": "missed, with an error in a change of 0.41 eV, against a bar of 0.30 and 0.82 for predicting no change", "least_change_taken_as_resolved": "0.45 eV"}}}, "warnings": ["Nothing tests how far the two crystals would react in time, or whether this interface could be grown. Other faces, endings or oxygen contents can give very different values."], "caution": "Some of these results are doubtful; see the notes after them.", "substrate": {"formula": "Hf3Al3C5", "space_group": "P6_3/mmc", "lattice_lengths_A": [3.312, 3.312, 27.327], "face": "(0001)", "cells_in_the_ending": 1, "outer_planes_before_relaxing": "Al, C at 0.7 Å, Hf at 2.2 Å", "on_the_relaxed_bare_face": "each element's outermost atom lies at a depth of 0.0 Å for Al, 0.6 Å for C and 2.2 Å for Hf", "bare_work_function_eV": 3.28}, "film": {"formula": "Ni", "space_group": "Fm-3m", "lattice_lengths_A": [3.469, 3.469, 3.469], "face": "(111)", "cells_in_the_ending": 1, "outer_planes_before_relaxing": "Ni, Ni at 2.0 Å", "note": "The lattice lengths are the unstrained crystal's, and the bare levels the strained film's.", "bare_work_function_eV": 4.88}, "fit": "7 cells of Ni(111) on 4 of Hf₃Al₃C₅(0001), with [3-1-2] along [11-20], in 38.0 Å² and 86 atoms; the film is strained by +2.1% and +2.1% in the plane and −2.3% along its normal", "values": {"work_of_separation_J_per_m2": 3.78, "shortest_distance_across_A": 2.32, "contact_potential_eV": 1.6}, "standard_errors": {}, "definitions": {"work_of_separation_J_per_m2": "The energy to part the interface into two relaxed slabs, with the film still strained.", "shortest_distance_across_A": "The shortest distance between an atom of the substrate and one of the film.", "contact_potential_eV": "The film's work function less the substrate's, on the bare faces that join."}, "search": ["the learned potential PET-MAD, with D3's dispersion, relaxed 32 placings of 2 pairs of endings, and has a work of separation of 4.18 J/m² for this one", "Hf₃Al₃C₅ ends, before relaxing and in one cell of its face, in Al, C at 0.7 Å, Hf at 2.2 Å", "in the search, ferromagnetic Ni kept its bulk's structure throughout"], "other_endings": [], "bonding": "shortest distance across 2.32 Å (Ni–Al, the film's atom first); contacts within 1.17 times their covalent radii and 0.7 Å of both atoms' shortest: Ni–Al 28.9 per nm² at 2.32–2.76 Å", "structure": {"cell_A": [[6.625, 0.0, 0.0], [-3.312, 5.737, 0.0], [0.0, 0.0, 38.4]], "symbols": "Al C Al C Hf C Hf C Hf C Al Al C Al C Hf C Hf C Hf C Al Al C Al C Hf C Hf C Hf C Al Al C Al C Hf C Hf C Hf C Al Ni Ni Ni Ni Ni Ni Ni Ni Ni Ni Ni Ni Ni Ni Ni Ni Ni Ni Ni Ni Ni Ni Ni Ni Ni Ni Ni Ni Ni Ni Ni Ni Ni Ni Ni Ni Ni Ni Ni Ni Ni Ni", "substrate_atoms": 44, "positions_from_the_learned_potential_A": [[3.31, 5.73, 7.22], [1.65, 0.95, 7.44], [1.66, 0.96, 9.4], [0.0, 0.0, 10.31], [-0.0, 1.91, 11.69], [1.66, 0.96, 12.99], [0.0, 0.0, 14.34], [0.0, 1.91, 15.67], [1.66, 0.97, 16.98], [-0.0, 0.0, 18.37], [-0.06, 1.89, 19.27], [4.97, 2.87, 7.22], [-0.0, 3.82, 7.44], [0.0, 3.83, 9.4], [-1.66, 2.87, 10.31], [-1.66, 4.78, 11.69], [0.0, 3.82, 12.99], [-1.65, 2.87, 14.34], [-1.66, 4.78, 15.67], [-0.0, 3.82, 16.98], [4.96, 2.88, 18.35], [-1.65, 4.84, 19.24], [-0.0, 5.73, 7.22], [4.97, 0.95, 7.44], [4.97, 0.96, 9.4], [3.31, 0.0, 10.31], [3.31, 1.91, 11.69], [4.97, 0.96, 12.99], [0.0, 5.74, 14.34], [3.31, 1.91, 15.67], [4.96, 0.95, 16.98], [3.33, 0.01, 18.35], [3.31, 1.93, 19.3], [1.65, 2.87, 7.22], [3.31, 3.82, 7.44], [3.31, 3.83, 9.4], [1.66, 2.87, 10.31], [1.66, 4.78, 11.69], [3.31, 3.82, 12.99], [1.66, 2.87, 14.34], [1.66, 4.78, 15.67], [3.32, 3.82, 16.97], [1.65, 2.86, 18.35], [1.7, 4.74, 19.26], [3.83, 0.67, 31.18], [5.25, 0.4, 29.22], [4.77, 1.77, 27.27], [3.83, 0.67, 25.31], [5.25, 0.4, 23.35], [4.77, 1.77, 21.39], [-1.85, 5.59, 31.18], [-0.43, 5.32, 29.22], [2.41, 0.95, 27.27], [-1.85, 5.59, 25.31], [-0.43, 5.32, 23.35], [2.41, 0.95, 21.39], [0.04, 3.95, 31.18], [1.46, 3.68, 29.22], [0.99, 5.05, 27.27], [0.04, 3.95, 25.31], [1.46, 3.68, 23.35], [0.99, 5.05, 21.39], [2.41, 4.77, 31.18], [3.83, 4.5, 29.22], [0.04, 0.13, 27.27], [2.41, 4.77, 25.31], [3.83, 4.5, 23.35], [0.04, 0.13, 21.39], [4.3, 3.13, 31.18], [-0.9, 2.86, 29.22], [-1.38, 4.23, 27.27], [4.3, 3.13, 25.31], [-0.9, 2.86, 23.35], [-1.38, 4.23, 21.39], [-0.43, 1.49, 31.18], [0.99, 1.22, 29.22], [0.52, 2.59, 27.27], [-0.43, 1.49, 25.31], [0.99, 1.22, 23.35], [0.52, 2.59, 21.39], [1.94, 2.31, 31.18], [3.36, 2.04, 29.22], [2.88, 3.41, 27.27], [1.94, 2.31, 25.31], [3.36, 2.04, 23.35], [2.88, 3.41, 21.39]], "relaxed_positions_A": [[3.31, 5.73, 7.22], [1.65, 0.95, 7.44], [1.66, 0.96, 9.4], [0.0, 0.0, 10.31], [-0.0, 1.91, 11.69], [1.66, 0.96, 12.99], [-0.0, 0.0, 14.34], [0.0, 1.91, 15.67], [1.66, 0.97, 16.97], [-0.0, 0.01, 18.41], [-0.04, 1.92, 19.26], [4.97, 2.87, 7.22], [-0.0, 3.82, 7.44], [0.0, 3.83, 9.4], [-1.66, 2.87, 10.31], [-1.66, 4.78, 11.69], [0.0, 3.82, 12.99], [-1.66, 2.87, 14.33], [-1.66, 4.78, 15.67], [0.0, 3.83, 16.97], [4.96, 2.88, 18.35], [-1.64, 4.82, 19.26], [-0.0, 5.73, 7.22], [4.97, 0.95, 7.44], [4.97, 0.96, 9.4], [3.31, 0.0, 10.31], [3.31, 1.91, 11.69], [4.97, 0.96, 12.99], [-0.0, 5.74, 14.33], [3.31, 1.91, 15.68], [4.96, 0.96, 16.97], [3.32, 0.0, 18.35], [3.31, 1.92, 19.28], [1.65, 2.87, 7.22], [3.31, 3.82, 7.44], [3.31, 3.83, 9.4], [1.66, 2.87, 10.31], [1.66, 4.78, 11.69], [3.31, 3.82, 12.99], [1.66, 2.87, 14.33], [1.66, 4.79, 15.68], [3.32, 3.82, 16.97], [1.65, 2.86, 18.35], [1.68, 4.75, 19.26], [3.83, 0.68, 31.22], [5.25, 0.4, 29.27], [4.78, 1.77, 27.31], [3.84, 0.68, 25.32], [5.26, 0.42, 23.33], [4.78, 1.79, 21.35], [-1.85, 5.59, 31.22], [-0.43, 5.32, 29.27], [2.41, 0.95, 27.31], [-1.86, 5.6, 25.33], [-0.44, 5.33, 23.4], [2.41, 0.92, 21.37], [0.04, 3.96, 31.22], [1.46, 3.68, 29.27], [0.99, 5.05, 27.31], [0.04, 3.96, 25.34], [1.47, 3.69, 23.38], [0.95, 5.05, 21.46], [2.41, 4.77, 31.22], [3.83, 4.5, 29.27], [0.04, 0.13, 27.31], [2.41, 4.78, 25.33], [3.8, 4.51, 23.34], [0.03, 0.11, 21.17], [4.3, 3.14, 31.22], [-0.9, 2.86, 29.27], [-1.38, 4.23, 27.31], [4.29, 3.14, 25.32], [-0.9, 2.85, 23.39], [-1.37, 4.21, 21.48], [-0.43, 1.5, 31.22], [0.99, 1.22, 29.27], [0.52, 2.59, 27.31], [-0.43, 1.49, 25.33], [0.98, 1.2, 23.33], [0.53, 2.61, 21.44], [1.94, 2.32, 31.22], [3.36, 2.04, 29.27], [2.88, 3.41, 27.31], [1.93, 2.31, 25.32], [3.35, 2.04, 23.33], [2.86, 3.41, 21.36]], "largest_force_eV_per_A": 0.058}, "notes_on_the_results": {"warnings": ["Hf₃Al₃C₅ has few states at its Fermi level, which its faces, strain or doping can therefore move, and it's calculated without spin–orbit coupling."]}, "run_times": ["structure search with the learned potential PET-MAD and D3 (86 atoms): 120 s on 16 vCPUs (AMD EPYC).", "r²SCAN+rVV10 relaxation of a slab in our DFT code, 3 runs (42 to 86 atoms): 92 to 988 s each on 16 vCPUs (AMD EPYC).", "r²SCAN+rVV10 single point of a slab in our DFT code (86 atoms): 760 s on 60 vCPUs (AMD EPYC).", "r²SCAN+rVV10 single point of a slab in our DFT code, 2 runs (42 to 44 atoms): 117 to 399 s each on 16 vCPUs (AMD EPYC)."]}